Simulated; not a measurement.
{"formula": "Mg3Ni2PtIn3", "space_group": "P-62m", "property": "orbital make-up of the electronic states", "method": {"name": "r²SCAN, with Löwdin's projections of the states", "program": "our DFT code", "known_error": "In our tests on 61 crystals, our DFT code and VASP agreed within 0.05 eV on a centre and 1 point on a share nine times in ten, but another choice of orbitals often changes a share by 10 to 60% of itself, and typically moves a centre by 0.1 eV, or by 0.3 for an early metal's d and 0.7 for a metal's p."}, "notes": ["Our DFT code projects the states on free atoms' orbitals, made orthogonal by Löwdin's method, and our own script averages over energy, so counts and shares are approximate.", "A shell's centre is the mean energy of the middle 80% of its filled states, over all its element's atoms, and its marks are the means around their 10% and 90% points. Its count includes its share of the bonds, so a formally empty shell has one too.", "Energies are from the Fermi level, and states are counted down to −12 eV, or −17 for In 5s and In 5p. A shell may have gaps between its marks, so its centre is a mean and needn't be a level. Weight in a distant band can pull a mark far out, and the centre too.", "Densities of states are of both spins, and are converged to about 5%, except beside narrow peaks and in dips. Those at the Fermi level are averaged over about 0.1 eV, so beside a steep edge they take in its tail.", "The rest of the states lies in shells that aren't named, such as most elements' outer s, or in no orbital, as between the atoms. Most metals' empty p shells aren't projected on, so their neighbours' counts and shares take in part of that weight.", "These states are calculated without spin–orbit coupling, which would split In 5p and Pt 5d."], "structure": {"cell": {"a": 7.503, "c": 3.188}, "sites": [["Mg", "3f", 0.2792, 0, 0], ["Ni", "2c", "1/3", "2/3", 0], ["Pt", "1b", 0, 0, 0.5], ["In", "3g", 0.613, 0, 0.5]], "relaxed_in": "r²SCAN", "starting_structure": "a calculated one from the Alexandria database"}, "values": {"filled_shells": {"Ni 3d": {"electrons_per_atom": 9.0, "centre_eV": -1.5, "lower_mark_eV": -2.3, "upper_mark_eV": -0.7}, "Pt 5d": {"electrons_per_atom": 9.4, "centre_eV": -3.6, "lower_mark_eV": -4.8, "upper_mark_eV": -2.2}, "In 5s": {"electrons_per_atom": 1.4, "centre_eV": -5.94, "lower_mark_eV": -8.6, "upper_mark_eV": -2.0}, "In 5p": {"electrons_per_atom": 2.7, "centre_eV": -3.26, "lower_mark_eV": -6.8, "upper_mark_eV": -0.6}}, "states_at_the_fermi_level_per_eV_per_atom": 0.36, "mean_states_per_eV_per_atom_in_ranges_from_the_fermi_level": {"−1.5 to 0 eV": 0.88, "−0.3 to 0 eV": 0.37, "0 to 0.3 eV": 0.34, "0 to 1.5 eV": 0.31}, "shares_at_the_fermi_level_percent": {"In 5p": 37, "Ni 3d": 29, "In 5s": 7, "Pt 5d": 5, "the rest": 22}, "states_at_the_fermi_level_per_eV_per_atom_of_its_element": {"Ni 3d": 0.46, "Pt 5d": 0.17, "In 5s": 0.075, "In 5p": 0.4}}, "ground_state": {"method": "r²SCAN", "program": "our DFT code", "energy_above_hull_meV_per_atom": 101, "magnetic_order": "none"}, "notes_on_the_results": {"notes": ["Within 1.5 eV of the Fermi level the density of states, per eV and atom and averaged over about 0.1 eV, is highest (1.84) at the lower end of that range. Within 1.5 eV of the Fermi level it is lowest (0.19) at +0.45 eV."]}, "run_times": {"this_property": ["Our DFT code, r²SCAN single point with density of states (9 atoms, 396 k-points, 2,100-point k-mesh for the density of states): 21 s on 16 vCPUs (AMD EPYC)."]}}